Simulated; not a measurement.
{"formula": "MoTe2", "space_group": "P6_3/mmc", "property": "point defect", "of": {"defect": "Re on Mo's site"}, "method": {"name": "r²SCAN+rVV10 supercell at one k-point, searched from several starting structures in PBEsol, corrected for its size, and set against HSE06's band edges, with the energies of the states that are stable or nearly so from a larger supercell of 114 atoms", "program": "VASP 6.6.1, with our DFT code for the band edges and the permittivity, and pydefect 0.10.1 for the correction", "known_error": "Twenty donors' levels were 0.15 eV from measured ones on average, but the seven deeper than 0.1 eV were 0.4 off and the worst 1.4; formation energies were 0.5 eV off for Schottky and Frenkel pairs, nearly all in halides, and a like calculation of neutral oxygen vacancies was 0.8 eV off; those tests had no larger supercell."}, "notes": ["Charges from +3 to −1 were calculated, in a supercell of 54 atoms whose images lie 10.6 Å apart. There, at one mean-value k-point, away from Γ, VASP relaxed 18 defect structures with PBEsol, and then, with r²SCAN+rVV10, the best at each charge that the defect held. A relaxation stops, often at its first step in the second functional, once it is predicted to gain under 4 meV more in the first or 8 meV in the second, and that gain is counted. One that runs out of steps may have up to 50 meV left. The size correction (after Kumagai and Oba) uses a static permittivity of 9 to 20 by axis.", "Where Re has a partly filled d or f shell, its levels are less sure, since r²SCAN misplaces such a shell.", "The remaining notes are on the crystal's structure and ground state.", "Without spin–orbit coupling, a narrow gap in r²SCAN+rVV10 of a compound of Sb, Te, Hg or Tl can be too wide as well as too narrow."], "caution": "Some of these results are doubtful; see the notes after them.", "values": {"host_band_gap_eV": 1.19, "stable_charges": [1, 0, -1], "transition_levels": [{"charges": "+1/0", "above_valence_band_eV": 0.89, "below_conduction_band_eV": 0.3}, {"charges": "0/-1", "above_valence_band_eV": 1.16, "below_conduction_band_eV": 0.03}], "formation_energy_with_fermi_level_at_valence_band_top_eV": {"+1": 0.18, "0": 1.07, "-1": 2.23}, "formation_energy_with_fermi_level_in_mid_gap_eV": 0.78, "growth_for_these_energies": {"favours_the_defect": "most", "chemical_potentials_from_elements_at_0_K_eV": {"Re": -0.15, "Mo": -0.54}, "in_equilibrium_with": ["solid Re₂Te₅", "solid MoRe₂Te₄ from our own calculations"]}, "unpaired_electrons": {"+1": 0, "0": 1, "-1": 0}, "capture_of_a_carrier": {"charge_before": 0, "captures": "hole", "zero_phonon_line_eV": 0.89, "relaxation_energy_eV": 0.22, "mean_phonon_energy_meV": 14, "huang_rhys_factor": 15.1, "classical_barrier_to_nonradiative_capture_eV": 0.52, "emission_peak_if_radiative_eV": 0.67, "emission_width_at_300_K_eV": 0.25}}, "structure": {"cell": {"a": 3.542, "c": 14.18}, "sites": [["Mo", "2c", "1/3", "2/3", 0.25], ["Te", "4f", "1/3", "2/3", 0.6234]], "relaxed_in": "r²SCAN+rVV10", "starting_structure": "a measured one from the Crystallography Open Database"}, "ground_state": {"method": "r²SCAN+rVV10", "program": "our DFT code", "energy_above_hull_meV_per_atom": 0, "magnetic_order": "none"}, "notes_on_the_results": {"notes": ["Aligned by the mean electrostatic potential, HSE06's valence-band top lies 0.22 eV below r²SCAN+rVV10's, and its conduction-band bottom 0.11 eV above r²SCAN+rVV10's, whose gap is 0.86 eV with the supercell's settings. These values leave out spin–orbit coupling, which narrows the ground state's gap by 0.02 eV. Unless it is said below, a deep level stays put while those edges move, so its depth changes by that edge's shift.", "With r²SCAN+rVV10, VASP also relaxed the states that are stable or nearly so in a larger supercell, of 114 atoms whose images lie 15.4 Å apart, and corrected them likewise. That changed their energies by −0.01 eV at +1, +0.04 eV at 0, +0.08 eV at 0 with the electron trapped and 0.00 eV at −1. The results include those changes, while the structures, the relaxation that follows a capture and any other state's energy are the first cell's. Counting from the valence-band top, the first cell alone gave (+1/0) at 0.85 eV.", "At a charge of +1, it has 6 Te at 2.70 Å, where Mo had 6 Te at 2.72 Å. At a charge of 0, with one unpaired electron and 71% of the atoms' spin on one Re and two Mo, it has 6 Te at 2.66 to 2.72 Å, where Mo had 6 Te at 2.72 Å. At a charge of −1, it has 6 Te at 2.63 to 2.73 Å and 1 Mo at 3.21 Å, where Mo had 6 Te at 2.72 Å, and lies 0.3 Å off the site.", "At a charge of 0 the defect can capture a hole from the valence-band top, which frees 0.89 eV. The atoms then move, by 3.8 amu^½ Å in mass-weighted distance, and give 0.22 eV to phonons, so the emission peaks at 0.67 eV. By the forces that set off that motion, the phonons' mean energy is 14 meV, and so the Huang–Rhys factor is 15. That makes the band 0.13 eV wide at half its height in the cold, and 0.25 eV at 300 K. The two states' parabolas cross 0.52 eV up, which is the classical barrier to capture without light. Any error in HSE06's gap passes into these energies. Stiff modes rule the phonons' mean energy, so the Huang–Rhys factor is a lower bound. In our tests in GaN, this method's emission peaks were 0.15 to 0.9 eV too low.", "The level (0/−1) lies inside r²SCAN's own conduction band, and would leave the gap if it moved with that edge to HSE06's. The level (0/−1) lies so near the conduction-band bottom that the charge −1 may not be stable. Only the nearest neighbours are listed, so longer bonds may be left out."]}, "run_times": {"this_property": ["Our DFT code, r²SCAN single point, 2 runs (6 atoms): 9 s (363 k-points) and 11 s (98 k-points) on 4 vCPUs.", "Our DFT code, r²SCAN single point with band energies, 3 runs (6 atoms): from 5 s (243 k-points, bands at 14 k-points) to 10 s (243 k-points, bands at 91 k-points) on 4 vCPUs, summing to 21 s.", "Our DFT code, HSE06 single point with band energies (6 atoms, 128 k-points, bands at 3 k-points): 39 s on 16 vCPUs (AMD EPYC).", "Our DFT code, HSE06 single point (6 atoms, 128 k-points): 21 s on 16 vCPUs (AMD EPYC).", "Our DFT code, r²SCAN DFPT Γ-point phonons, permittivity and Born charges with their ground state (6 atoms, 243 k-points, 243-point k-mesh for the density and further k-points of its own for the field's response): 24 s on 16 vCPUs (AMD EPYC).", "pydefect, finite-size charge corrections, 26 runs: 2 to 3 s each on 4 vCPUs, summing to 60 s.", "Its runs, timed or not, include those on the perfect crystal, and any on an element, but not those behind its hull of competing phases."]}}